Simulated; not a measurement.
{"title": "Diffusion of Hf through RuTi, by Ru vacancies", "series": ["Guests in RuTi, on the Ru site", "Hf in intermetallic compounds, on a host atom's site"], "method": "Plane-wave PAW DFT in our DFT code, in a neutral periodic cell of the ideal crystal, of fixed size, at 0 K, with no zero-point energy or spin–orbit coupling. The learned potential PET-OMat-S 1.0 proposed starting structures, and gives none of the values. r²SCAN relaxed them with quicker settings: a 2×2×2 k-mesh, a smearing of 0.2 eV, coarser grids, larger cores for a host's late metals, and plane waves that fade out around 390 eV. r²SCAN's energies are single points at those structures, on a 5×5×5 mesh (interpolated from a coarser one) with that cutoff at 450 eV and a search for lower electronic and magnetic states, and are extrapolated from a smearing of 0.1 eV to none. PBEsol, RPBE and optB86b-vdW gave single points on the coarse mesh, with spin only where r²SCAN has moments and with those structures stretched to each one's own lattice, and take r²SCAN's correction for the mesh.", "search": "The potential found 10 forms and tried 57 paths between them. r²SCAN then made 18 relaxations, screened the saddles that could matter by single points, and made 13 climbing-image elastic bands, from bent starts. No saddle's vibrations were calculated. The search allows one vacancy, within 5.6 Å of the guest, and at most one host atom on a wrong site, so it leaves out clusters of vacancies. This is diffusion through the perfect lattice, while in a real film grain boundaries are often much faster.", "definitions": "The migration barrier is the highest saddle of the lowest path found on which the guest can travel without end, over the defect's lowest form. The pair has to travel as a whole, so the vacancy must also get round the guest, or leave it and come back. A binding energy is positive where the two attract. The activation energies are the highest saddle over the lone guest on its site, with and without the cost of making the vacancy, and hold at low temperature while few guests are paired. But where a vacancy costs less than the binding energy, most guests on these sites are paired in equilibrium, so the one with equilibrium vacancies counts from the pair, and equals the migration barrier. Clusters aren't allowed for. A guest that prefers another sort of site has to pay that difference too. A removed host atom goes to a reservoir at either of two limits. Each is where the host meets that pure element (hexagonal close-packed Ru; hexagonal close-packed Ti) or, if that comes first, where the other element's vacancies cost nothing. Each method has its own limits, which are named as in r²SCAN. These are outer bounds, which ignore antisites, the host's other compounds and any that the guest would form. A relaxation volume is by how much the defect would swell a free crystal, and directions are on the conventional cell's three axes.", "known_errors": "Against measurements, the main method's activation energies with equilibrium vacancies, taken at a pure element's chemical potential or midway between the two and not at these records' narrower limits, were 51% off on average (2.25 eV, and at worst 101% too high, for Mo in MoSi₂) for 10 cases in TiC, ZrC, NbC, NiAl, MoSi₂, TiSi₂, CoSi₂ and TiN, and 9 were too high. That misses our mark for the values. The other functionals erred alike. The cell's size and the search's limits explain a part. The rest, which wasn't tested, is probably that real samples are off stoichiometry, and diffuse by clusters of defects or along boundaries. So diffusion in a real film may be many decades faster. The barrier wasn't checked apart from the other terms. In tests, a final mesh 1.6 times as dense moved 9 barriers by 0.01 eV on average (0.4% of their size, and 0.03 eV at most), and 21 vacancies' formation energies by 0.03 eV on average (1.4% of their size, and 0.13 eV at most). Cells of twice the size moved 14 barriers by 0.09 eV on average (3.0% of their size, and 0.39 eV at most), and 12 vacancies' formation energies by 0.07 eV on average (2.3% of their size, and 0.29 eV at most). VASP in our DFT code's place moved 7 barriers by 0.01 eV on average (0.3% of their size, and 0.02 eV at most), and 4 vacancies' formation energies by 0.01 eV on average (0.3% of their size, and 0.02 eV at most). The search can miss a lower path or form. Of 53 routes that a test searched again, twice as hard and with other potentials, 4 ended with a saddle or a resting form over 0.1 eV lower, and 2 with one that much higher, by up to 23% of the barrier. Binding energies are less sure in proportion. The denser mesh moved 7 of them by 0.03 eV on average (9% of their size, and 0.06 eV at most), and the larger cells moved 10 by 0.04 eV (10%, and 0.14 eV at most).", "doubts": ["Some of these results are doubtful; see the notes after them."], "host": {"name": "RuTi", "structure": "CsCl type", "space_group": "Pm-3m (221)", "r²SCAN lattice constants, Å": [3.066, 3.066, 3.066], "r²SCAN bulk modulus, GPa": 229, "supercell": "108 sites, at least 13.01 Å from their images", "formation energy, eV per atom": {"r²SCAN": -0.85, "PBEsol": -0.75, "RPBE": -0.74, "optB86b-vdW": -0.76}, "r²SCAN mean Bader charges, e": {"Ru": -1.45, "Ti": 1.45}, "r²SCAN chemical potentials, in eV from the pure elements'": {"Ru-rich": {"Ru": 0.0, "Ti": -1.7}, "Ti-rich": {"Ru": -1.7, "Ti": 0.0}}}, "values": {"migration barrier, eV": {"r²SCAN": 4.59, "PBEsol": 4.47, "RPBE": 4.22, "optB86b-vdW": 4.35}, "vacancy's formation energy, eV": {"against pure Ru": {"r²SCAN": 2.89, "PBEsol": 2.72, "RPBE": 2.51, "optB86b-vdW": 2.67}, "Ru-rich": {"r²SCAN": 2.89, "PBEsol": 2.72, "RPBE": 2.51, "optB86b-vdW": 2.67}, "Ti-rich": {"r²SCAN": 1.19, "PBEsol": 1.21, "RPBE": 1.03, "optB86b-vdW": 1.14}}, "activation energy with equilibrium vacancies, eV": {"Ru-rich": {"PBEsol": 6.45, "RPBE": 5.84, "optB86b-vdW": 6.3}, "Ti-rich": {"PBEsol": 4.94, "RPBE": 4.35, "optB86b-vdW": 4.77}}, "binding energy of the lowest pair, eV": {"PBEsol": 0.73, "RPBE": 0.89, "optB86b-vdW": 0.72}, "activation energy at a fixed concentration of vacancies, eV": {"PBEsol": 3.74, "RPBE": 3.33, "optB86b-vdW": 3.63}, "r²SCAN binding energy of a pair 5.31 Å apart, partly with the quicker settings, eV": 0.31, "the path's highest hop that moves the guest": {"in which": "the guest moves 1.67 Å", "its top over the lowest pair, eV": {"r²SCAN": 1.84, "PBEsol": 1.68, "RPBE": 1.64, "optB86b-vdW": 1.67}}, "directions": "That barrier is for travel in all three dimensions."}, "rates": {"about": "Each is log₁₀ of a rate in s⁻¹, as ν exp(−E/kT) with that functional's energy. ν is 4.7 THz, the frequency in a sine-shaped well of the limiting hop's r²SCAN height, length and mass. That leaves out the entropy and the number of equivalent hops, which can add two or more decades, and an error of 0.1 eV is 0.75 decades at 400 °C.", "one pair's passages over the highest saddle": {"100 °C": {"r²SCAN": -49.3, "PBEsol": -47.6, "RPBE": -44.3, "optB86b-vdW": -46.0}, "400 °C": {"r²SCAN": -21.7, "PBEsol": -20.8, "RPBE": -18.9, "optB86b-vdW": -19.9}, "800 °C": {"r²SCAN": -8.9, "PBEsol": -8.3, "RPBE": -7.1, "optB86b-vdW": -7.7}}}, "the lowest form, in r²SCAN": {"form": "The guest is on a site of Ti, 0.17 Å from its centre. Empty or shared site: Ru (2.5 Å from the guest). An atom of Ti (2.8 Å from the guest) stands on a site of Ru.", "guest's nearest atoms' distances, Å": {"Ru": [2.67, 2.67, 2.67, 2.74, 2.74, 2.74], "Ti": [2.85, 3.0, 3.0, 3.0, 3.19, 3.19, 3.19]}, "guest's Bader charge, e": 1.38, "guest's Bader volume, Å³": 13.8, "guest's moment, μB": 0.09, "relaxation volume, Å³": 5.3, "atoms around the guest (x y z from it, Å)": "Ru -1.67 -1.47 -1.47; Ru 1.47 1.67 -1.47; Ru 1.47 -1.47 1.67; Ru -1.64 1.64 -1.46; Ru -1.64 -1.46 1.64; Ru 1.46 1.64 1.64; Ti -1.64 1.64 1.64; Ti -0.07 0.07 -2.99; Ti 2.99 0.07 0.08; Ti -0.07 -2.99 0.08; Ti -0.07 3.18 0.08; Ti -3.18 0.07 0.08; Ti -0.08 0.07 3.18"}, "the highest saddle, in r²SCAN": {"on a hop in which": "an atom of Ru moves 3.15 Å", "that atom's nearest atoms' distances, Å": {"Ti": [2.22, 2.38, 2.38], "Hf": [2.46]}, "guest's nearest atoms' distances, Å": {"Ru": [2.46, 2.71, 2.72, 2.72, 2.74, 2.74], "Ti": [2.76, 3.03, 3.08, 3.14, 3.14, 3.15, 3.15]}, "guest's Bader charge, e": 1.3, "guest's Bader volume, Å³": 13.6, "guest's moment, μB": 0.1, "relaxation volume, Å³": 11.1, "atoms around the guest (x y z from it, Å)": "Ru -1.74 -0.01 -1.74; Ru 1.58 1.53 1.58; Ru 1.64 1.54 -1.53; Ru -1.53 1.54 1.64; Ru 1.64 -1.58 -1.52; Ru -1.52 -1.58 1.64; Ti 1.59 -1.61 1.59; Ti 0.02 3.03 0.02; Ti -0.01 -3.08 -0.01; Ti -3.13 -0.03 0.19; Ti 0.19 -0.03 -3.13; Ti 0.01 -0.01 3.15; Ti 3.15 -0.01 0.01"}, "path": {"about": "Energies here are r²SCAN's with the quicker settings, over form A, which is the lowest with the final ones. These hops can be repeated without end, and each round advances the guest by 2.17 Å along [0 1 -1] on average.", "forms": {"A": {"energy, eV": 0.0, "form": "The guest is on a site of Ti, 0.17 Å from its centre. Empty or shared site: Ru (2.5 Å from the guest). An atom of Ti (2.8 Å from the guest) stands on a site of Ru."}, "B": {"energy, eV": 0.01, "form": "The guest is on a site of Ti, 0.15 Å from its centre. Empty or shared site: Ru (2.5 Å from the guest). An atom of Ti (2.8 Å from the guest) stands on a site of Ru."}, "C": {"energy, eV": 1.62, "form": "The guest lies off the sites, 0.84 Å from the nearest. Empty or shared sites: Ru (0.8 Å from the guest), Ti (1.8 Å from the guest). An atom of Ti (3.2 Å from the guest) stands on a site of Ru."}, "D": {"energy, eV": 0.79, "form": "The guest is on a site of Ru, 0.05 Å from its centre. Empty site: Ru (4.3 Å from the guest)."}}, "hops": [{"from": "A", "to": "B", "in which": "an atom of Ru moves 3.15 Å", "top, eV": 4.51}, {"from": "B", "to": "C", "in which": "the guest moves 1.67 Å", "top, eV": 1.7}, {"from": "C", "to": "D", "in which": "an atom of Ti moves 1.98 Å", "top, eV": 2.04}, {"from": "D", "to": "C", "in which": "an atom of Ti moves 1.98 Å", "top, eV": 2.04}, {"from": "C", "to": "B", "in which": "the guest moves 1.67 Å", "top, eV": 1.7}, {"from": "B", "to": "B", "in which": "an atom of Ti moves 2.59 Å and an atom of Ti moves 2.58 Å", "top, eV": 2.08}, {"from": "B", "to": "A", "in which": "an atom of Ru moves 3.15 Å", "top, eV": 4.51}]}, "notes_on_the_results": {"doubts": ["The final run for the lowest pair fell 0.35 eV into another electronic or magnetic state, and the atoms weren't relaxed again.", "The final run for the highest saddle fell 0.30 eV into another electronic or magnetic state, and the atoms weren't relaxed again.", "In r²SCAN the guest and a vacancy on the Ru sites still attract by 0.31 eV when 5.31 Å apart. If that comes from the cell's size, that site's solution, binding and activation energies are off by up to as much.", "The final run for another saddle fell 0.21 eV into another electronic or magnetic state, and the atoms weren't relaxed again.", "A host atom's hop limits the path, and atoms can take wrong sites well under its top. Cycles with two host atoms on wrong sites weren't tried, so the barrier is an upper bound.", "The host's atoms are arranged otherwise in the lowest pair than round the lone vacancy. The other methods take r²SCAN's choice for each, which may itself make their binding energies differ."]}, "run_times": ["r²SCAN relaxation of the perfect supercell, in our DFT code (108 atoms): 68 s on 16 vCPUs (AMD EPYC).", "r²SCAN single points at the full cutoff, on the fine mesh with a search for lower electronic states, and on the coarse mesh, in our DFT code, 2 runs (107 to 108 atoms): 961 to 1,206 s each on 16 vCPUs (AMD EPYC).", "single points in PBEsol, RPBE, optB86b-vdW, in our DFT code, 2 runs (107 to 108 atoms): 183 to 217 s each on 8 vCPUs (AMD EPYC).", "relaxations of a reference crystal or molecule in each functional, in our DFT code, 8 runs (2 atoms): 6 to 24 s each on 8 vCPUs (AMD EPYC).", "a search for forms and paths with the learned potential PET-OMat-S 1.0, which only proposes structures (107 atoms): 422 s on 8 vCPUs (AMD EPYC).", "a stretch of the search for the lowest path, which is many r²SCAN relaxations and elastic bands, in our DFT code (107 atoms): 315 s on one H100.", "r²SCAN single points at the full cutoff, on the fine mesh with a search for lower electronic states, and on the coarse mesh, in our DFT code, 6 runs (107 to 108 atoms): 43 to 53 s each on one H100.", "single points in PBEsol, RPBE, optB86b-vdW, in our DFT code, 2 runs (107 to 108 atoms): 40 to 181 s each on one H100.", "a search for single sites' forms with the learned potential PET-OMat-S 1.0, which only proposes structures, 2 runs (107 to 108 atoms): 37 to 382 s each on 4 vCPUs (AMD EPYC).", "r²SCAN relaxations of one site, in our DFT code, 2 runs (107 to 108 atoms): 60 to 117 s each on 8 vCPUs (AMD EPYC, AMD EPYC 9755)."]}